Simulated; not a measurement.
{"formula": "CrHfTe4", "space_group": "P2/m", "property": "relaxed structure and formation energy", "method": {"name": "r²SCAN+rVV10", "program": "dft", "known_error": "On layered crystals in our tests, it missed measured formation enthalpies by 0.08 eV per atom and volumes by 1.9% on average. Its competing phases and elements may have used any of our builds. Put on one zero, their energies agreed within 0.13 meV per atom in nine of ten, but about one magnetic run in fifty ended in another state."}, "notes": ["A learned potential took the relaxation's first steps, and DFT finished it. No distortion of lower symmetry was looked for, except any that an order of spins or orbitals brings, so the crystal may be unstable against one.", "The values with spin–orbit coupling rest on a further run, with no atom moved and the spins started along c. All the others leave it out.", "The hull is built from a list of measured and predicted phases of these elements, in the same method. Most of those were relaxed by a learned potential and then loosely by DFT, which in a few left the potential's cell as it was.", "In our tests the cohesive energies of 22 transition metals missed by 0.4 eV per atom on average, and a compound carries its elements' errors in proportion.", "The states at the Fermi level are averaged over about 0.1 eV.", "A label such as Te1 counts that element's sites, in the structure's order.", "Our list of phases has no other structure of this formula, so none was compared.", "r²SCAN+rVV10 can give a metal moments that are too large, or that the real one lacks, and can choose the wrong order."], "caution": "Some of these results are doubtful; see the notes after them.", "structure": {"cell": {"a": 6.657, "b": 3.909, "c": 6.564, "beta": 90.5}, "sites": [["Cr", "1a", 0, 0, 0], ["Hf", "1e", 0.5, 0.5, 0], ["Te", "2m", 0.3222, 0, 0.7358], ["Te", "2n", 0.1532, 0.5, 0.2487]], "relaxed_in": "r²SCAN+rVV10", "before_relaxation": {"source": "a calculated one, made by putting other elements into a structure from the Materials Project or the Crystallography Open Database and relaxing it with the learned potential PET-OMat", "space_group": "P2/m", "cell": {"a": 6.564, "b": 3.876, "c": 7.116, "beta": 90.58}, "sites": [["Cr", "1a", 0, 0, 0], ["Hf", "1e", 0.5, 0.5, 0], ["Te", "2m", 0.3205, 0, 0.7505], ["Te", "2n", 0.1517, 0.5, 0.2352]]}}, "values": {"formation_energy_eV_per_atom": -0.653, "energy_above_hull_meV_per_atom": 31, "cohesive_energy_eV_per_atom": 4.06, "band_gap_eV": 0.0, "states_at_fermi_level_per_eV_per_atom": 0.36, "unenhanced_sommerfeld_coefficient_mJ_per_K2_per_mol_of_atoms": 0.84, "density_g_per_cm3": 7.2, "volume_Å3_per_atom": 28.47, "magnetic_order": "ferromagnetic", "kind_of_order_is_decided_in_this_method": false, "net_moment_μB_per_formula_unit": 2.64, "formation_energy_with_spin_orbit_eV_per_atom": -0.658, "band_gap_with_spin_orbit_eV": 0.0, "states_at_fermi_level_with_spin_orbit_per_eV_per_atom": 0.33, "dimensions_of_bonding": 2, "is_polar": false, "nearest_neighbours_Å": {"Cr–Te": 2.74, "Hf–Te": 2.84}, "neighbours": {"Cr": "6 Te (4 at 2.74 and 2 at 2.77 Å) [CrTe₆ octahedron, angles 85 to 95°]", "Hf": "6 Te (2 at 2.84 and 4 at 2.86 Å) [HfTe₆ octahedron, angles 86 to 94°]", "Te1": "1 Cr at 2.77 Å and 2 Hf at 2.86 Å", "Te2": "2 Cr at 2.74 Å and 1 Hf at 2.84 Å"}, "shortest_distances_of_other_pairs_Å": {"Cr–Hf": 3.86, "Cr–Cr": 3.91, "Hf–Hf": 3.91}, "lowest_mixture_of_other_formulas": [{"formula": "Cr5Te8", "space_group": "C2/m", "share_of_atoms": 0.433, "formation_energy_eV_per_atom": -0.442, "structure_is_from": "the Materials Project"}, {"formula": "HfTe2", "space_group": "P-3m1", "share_of_atoms": 0.433, "formation_energy_eV_per_atom": -0.981, "structure_is_from": "the Materials Project"}, {"formula": "HfTe5", "space_group": "Cmcm", "share_of_atoms": 0.133, "formation_energy_eV_per_atom": -0.503, "structure_is_from": "the Materials Project"}], "energy_above_that_mixture_meV_per_atom": 31}, "notes_on_the_results": {"notes": ["Through its 6 Te, Cr shares edges with 2 Cr and 4 Hf. Through its 6 Te, Hf shares edges with 4 Cr and 2 Hf.", "The strongest bonds, judged by their lengths, form layers, and the shortest contact between those is Te–Te at 3.89 Å.", "The formation energy is relative to antiferromagnetic bcc Cr, hcp Hf and trigonal Te.", "The magnetic order is undecided, since the lowest states are too close to rank with confidence."]}, "run_times": {"relaxation_and_ground_state": ["r²SCAN+rVV10 single point, 7 runs (spin-polarised): from 8 s (6 atoms, 48 k-points) to 64 s (12 atoms, 128 k-points, light settings) on 4 vCPUs, summing to 3.2 min.", "r²SCAN+rVV10 single point, 13 runs (spin-polarised, light settings): from 7 s (6 atoms, 300 k-points) to 14 s (12 atoms, 120 k-points) on 16 vCPUs (AMD EPYC), summing to 2.2 min.", "r²SCAN+rVV10 single point (24 atoms, 80 k-points, spin-polarised, light settings): 4 s on one H100 GPU.", "r²SCAN+rVV10 relaxation, 7 runs (spin-polarised): from 23 s (6 atoms, 512 k-points, 6 steps) to 84 s (24 atoms, 70 k-points, 6 steps) on 16 vCPUs, summing to 5.4 min.", "r²SCAN+rVV10 relaxation (6 atoms, 504 k-points, spin-polarised, 5 steps): 5 s on one H100 GPU.", "r²SCAN+rVV10 single point with band energies (6 atoms, 512 k-points, bands at 361 k-points, spin-polarised): 4 s on one H100 GPU.", "r²SCAN+rVV10 single point with density of states (6 atoms, 128 k-points, 1,024-point k-mesh for the density of states, spin-polarised): 10 s on 16 vCPUs (AMD EPYC).", "r²SCAN+rVV10+SOC single point with density of states (6 atoms, 128 k-points, 1,024-point k-mesh for the density of states): 3.1 min on 16 vCPUs (AMD EPYC).", "Together these used 3.1 vCPU-hours and 13 s of an H100."]}}